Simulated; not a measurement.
{"material": "Tb on AlGaAs₂(001)", "family": "semiconductors under one contact", "design": {"semiconductor": "AlGaAs2", "face": "(001)", "contact": "Tb"}, "name": "Tb on AlGaAs₂(001)", "semiconductor": "AlGaAs2", "semiconductor_face": "(001)", "contact": "Tb", "contact_structure": "hcp", "contact_space_group": "P6_3/mmc", "spin": "none, so any magnetic order is left out", "terminating_element": null, "segregated_element": null, "method": "Periodic cells of alternating semiconductor and contact, each with two interfaces and its own orientation of the contact, which takes the strain. The learned potential PET-MAD chose each cell's endings and arrangement. Our DFT code then relaxed all but the semiconductor's middle in r²SCAN (PAW, 480 eV). A barrier joins r²SCAN's Fermi level to the bulk's HSE06 band edges through the electrostatic potential in that middle, with spin–orbit coupling in the valence edge. It and the interface energy are means of the cell's two interfaces. The interface energy is against the bulk semiconductor and the strained contact, whose strain energy is the learned potential's, at the chemical potentials given, which are in the middle of any range that is left free, and against the pure element for any added atoms. That with no reservoir has each cell at the potentials that favour it least, of those that the two crystals allow with the difference between the two mixed elements held as given. A relaxation has settled once its forces are under 0.12 eV/Å and the next step promises under 0.03 eV, or once they are under 0.35 eV/Å and two steps have gained under 0.03 eV.", "check_against_measurements": {"summary": "The calculated electron barriers were compared with 84 published values, for cleanly laid metals and a few silicides on 16 semiconductors, and their difference between two semiconductors under one contact was 0.42 eV off (root mean square), or 0.38 eV without two partly finished cases. Diamond, SiC, GaN and ZnO were then set aside, as their barriers had been 0.6 to 1.2 eV off in separate checks of changing the contact, and on the other eleven it was 0.30 eV off, against 0.58 eV for predicting none, with barriers that were 0.16 eV too low on average, and nearly 0.4 eV on ZnS, ZnTe and CdTe. The difference between two contacts on one III–V crystal was worse than predicting none, and so was that between two nitrides or other such compounds on Si or Ge. On Ge, counting a later comparison, six of the seven contacts that were calculated under 0.35 eV measure 0.49 to 0.60. The ordered alloys, InAs, GaSb, AlSb, AlP, BP, BAs, BeTe, CdSe, the polar faces of CdS, compound contacts on any of these but Si and Ge, hole barriers, interface energies and the effect of changing the face are unchecked.", "properties": {"electron barrier": {"bar": "missed, with an error in a change of 0.42 eV, against a bar of 0.40 and 1.50 for predicting no change, once two partly finished cases are counted", "least_change_taken_as_resolved": "0.45 eV"}}, "failed": {"a barrier's change between two contacts on one III–V crystal": "an error in a change of 0.22 eV, against a bar of 0.40 and 0.17 for predicting no change", "a barrier's change between two nitrides or other such compounds on Si or Ge": "an error in a change of 0.36 eV, against a bar of 0.40 and 0.26 for predicting no change"}}, "known_limit": "Where our DFT code holds a lanthanide's 4f shell in the core, it uses pslibrary's PAW files with an added f projector. That projector was set by agreement with VASP, so a repeat in VASP isn't wholly independent.", "notes": ["arsenic's chemical potential is against its layers as r²SCAN relaxed them, which lie much further apart than in grey arsenic", "the 4f electrons of Tb are held in the core, as for a trivalent atom", "every interface is clean and at 0 K; the search lets the outer 3 to 4 Å of each crystal mix, which for a reactive metal can take up most or all of the contact, as that may be only 11 Å thick", "the search is short and can miss the lowest arrangement, and the barriers have no image lowering or band bending", "the k-mesh is shifted to leave out the zone's centre, so states at a band's very edge aren't sampled; a negative barrier means that the Fermi level lies in the band, and its size is rough", "VASP supplied the band edges' small steps from the k-mesh to the true extrema, and the spin–orbit shift", "the learned potential was given Y in place of Tb", "the two mixed elements' chemical potentials differ as the energies of formation of AlAs and GaAs do, or as nearly as the contact allows", "AlGaAs₂ is an ordered crystal, which stands for the alloy with equal parts", "a parent compound's calculated gap is 0.2 to 0.4 eV too narrow, so this crystal's is probably narrower than the real alloy's"], "caution": "Some of these results are doubtful; see the notes after them.", "electron_barrier_eV": 0.36, "hole_barrier_eV": 1.37, "hse06_band_gap_eV": 1.74, "interface_energy_J_per_m2": -2.83, "interface_energy_with_no_reservoir_J_per_m2": -2.51, "values_are": "means over the cells", "cells_without_a_result": 0, "barrier_standard_error_eV": 0.1, "barrier_standard_error_is": "from the 0.14 eV by which such a contact's cells usually scatter", "chemical_potentials_against_the_elements_eV": {"Al": -0.79, "Ga": -0.45, "As": -0.45, "Tb": 0.0}, "cells": [{"contact_face": "(10-10)", "contact_strains_percent": [3.6, 0.9], "area_angstrom2": 64.5, "formula": "Al16As39Ga16Tb29", "electron_barrier_eV": 0.4, "hole_barrier_eV": 1.34, "interface_energy_J_per_m2": -2.87, "rough_electron_barriers_at_the_semiconductors_upper_and_lower_faces_from_the_field_in_its_middle_eV": [0.32, 0.48], "k_mesh": [6, 2, 1], "largest_force_eV_per_angstrom": 0.105, "relaxation_settled": true, "thickest_mixed_layer_angstrom": 6.8, "contact_atoms": 29, "contact_atoms_over_3.6_angstrom_from_the_semiconductors": 5, "structure_from_the_learned_potential": {"lattice_angstrom": [[4.015, 4.015, 0.0], [-8.029, 8.029, 0.0], [2.685, -4.777, 38.591]], "species": ["Tb", "Tb", "Tb", "As", "As", "As", "Tb", "Tb", "Tb", "As", "As", "Tb", "Tb", "As", "Al", "Al", "Al", "Al", "As", "As", "As", "As", "Ga", "Ga", "Ga", "Ga", "As", "As", "As", "As", "Al", "Al", "Al", "Al", "As", "As", "As", "As", "Ga", "Ga", "Ga", "Ga", "As", "As", "As", "As", "Al", "Al", "Al", "Al", "As", "As", "As", "As", "Ga", "Ga", "Ga", "Ga", "As", "As", "As", "As", "Al", "Al", "Al", "Al", "As", "As", "As", "As", "Tb", "Ga", "Tb", "Ga", "Tb", "Ga", "Ga", "As", "Tb", "Tb", "Tb", "As", "Tb", "As", "As", "Tb", "Tb", "Tb", "Tb", "Tb", "As", "Tb", "Tb", "Tb", "Tb", "Tb", "Tb", "Tb", "Tb", "Tb"], "cartesian_positions_angstrom": [[-4.188, 11.536, -17.078], [1.341, 6.226, -15.151], [-1.729, 9.363, -15.099], [-6.816, 8.241, -14.745], [-1.198, 6.805, -13.956], [-3.188, 4.796, -13.95], [-4.978, 10.231, -14.076], [-3.68, 7.194, -12.556], [-0.617, 4.344, -12.591], [1.882, 5.915, -12.265], [-2.384, 9.782, -12.145], [0.364, 0.508, -11.942], [-0.235, 7.842, -11.445], [1.878, 2.843, -11.673], [-1.985, 5.587, -10.076], [-1.824, 2.7, -9.908], [-6.072, 6.699, -9.849], [-5.908, 9.478, -9.695], [0.057, 6.105, -8.67], [-4.004, 6.006, -8.63], [0.028, 1.955, -8.491], [-3.937, 10.036, -8.426], [0.024, 4.052, -7.16], [-0.029, 8.032, -7.122], [-3.95, 7.997, -7.079], [3.948, 4.011, -7.011], [-1.98, 8.014, -5.655], [-6.006, 8.025, -5.692], [1.956, 4.021, -5.644], [-2.002, 4.03, -5.73], [-2.007, 6.022, -4.256], [-2.007, 10.037, -4.256], [2.007, 2.007, -4.256], [2.007, 6.022, -4.256], [0.0, 6.022, -2.844], [-4.015, 6.022, -2.844], [-4.015, 10.037, -2.844], [0.0, 2.007, -2.844], [0.0, 8.029, -1.422], [-4.015, 8.029, -1.422], [0.0, 0.0, -1.422], [0.0, 4.015, -1.422], [-2.007, 8.029, 0.0], [-6.022, 8.029, 0.0], [2.007, 4.015, 0.0], [-2.007, 4.015, 0.0], [-2.007, 6.022, 1.411], [-2.007, 10.037, 1.411], [2.007, 2.007, 1.411], [2.007, 6.022, 1.411], [0.0, 6.022, 2.822], [-4.015, 6.022, 2.822], [-4.015, 10.037, 2.822], [0.0, 2.007, 2.822], [0.0, 8.029, 4.245], [-4.015, 8.029, 4.245], [0.0, 0.0, 4.245], [0.0, 4.015, 4.245], [-2.021, 8.029, 5.698], [-6.011, 7.965, 5.677], [2.014, 4.01, 5.716], [-2.012, 4.054, 5.663], [-5.977, 9.961, 7.042], [-2.015, 6.036, 7.097], [-1.988, 2.079, 7.057], [-2.058, 9.995, 7.137], [0.01, 6.048, 8.51], [-4.048, 6.156, 8.621], [0.055, 1.896, 8.507], [-4.059, 10.085, 8.715], [1.852, 4.058, 9.625], [-0.541, 8.136, 9.982], [-6.204, 7.902, 10.071], [-3.213, 8.248, 10.299], [-1.868, 5.546, 10.639], [-0.25, 2.173, 10.989], [1.253, 6.425, 11.357], [-6.047, 6.592, 12.7], [-3.983, 8.561, 13.212], [-0.291, 8.207, 13.078], [-0.016, 4.236, 13.151], [-2.28, 6.152, 13.657], [0.145, 0.532, 13.662], [2.142, 2.541, 14.126], [-2.138, 2.327, 13.986], [-5.4, 6.437, 15.68], [-2.348, 4.067, 16.151], [-4.855, 9.662, 16.727], [1.553, 4.478, 16.225], [-2.041, 7.373, 16.418], [-7.52, 8.275, 16.564], [-6.43, 7.635, 19.124], [-0.514, 2.219, 18.513], [-3.857, 5.246, 18.916], [2.237, 3.278, 20.108], [-0.106, 5.668, 18.883], [-3.378, 8.639, 19.855], [0.568, 0.919, 22.199], [-2.048, 3.437, 21.53], [-4.821, 6.09, 22.058]]}, "structure_relaxed_in_r2scan": {"lattice_angstrom": [[4.015, 4.015, 0.0], [-8.029, 8.029, 0.0], [2.629, -4.799, 38.657]], "species": ["Tb", "Tb", "Tb", "As", "As", "As", "Tb", "Tb", "Tb", "As", "As", "Tb", "Tb", "As", "Al", "Al", "Al", "Al", "As", "As", "As", "As", "Ga", "Ga", "Ga", "Ga", "As", "As", "As", "As", "Al", "Al", "Al", "Al", "As", "As", "As", "As", "Ga", "Ga", "Ga", "Ga", "As", "As", "As", "As", "Al", "Al", "Al", "Al", "As", "As", "As", "As", "Ga", "Ga", "Ga", "Ga", "As", "As", "As", "As", "Al", "Al", "Al", "Al", "As", "As", "As", "As", "Tb", "Ga", "Tb", "Ga", "Tb", "Ga", "Ga", "As", "Tb", "Tb", "Tb", "As", "Tb", "As", "As", "Tb", "Tb", "Tb", "Tb", "Tb", "As", "Tb", "Tb", "Tb", "Tb", "Tb", "Tb", "Tb", "Tb", "Tb"], "cartesian_positions_angstrom": [[-4.349, 11.635, -17.302], [1.646, 5.974, -15.186], [-1.841, 9.568, -15.221], [-7.431, 8.353, -14.79], [-1.025, 6.865, -14.07], [-3.195, 4.72, -14.05], [-5.265, 10.096, -14.403], [-3.58, 7.242, -12.662], [-0.541, 4.267, -12.697], [1.852, 5.902, -12.148], [-2.198, 9.849, -12.159], [0.217, 0.335, -11.94], [-0.197, 7.86, -11.424], [1.935, 2.517, -11.833], [-1.994, 5.619, -10.064], [-1.866, 2.694, -9.829], [-6.02, 6.684, -9.821], [-5.924, 9.431, -9.698], [0.026, 6.082, -8.606], [-3.983, 5.993, -8.572], [0.043, 1.998, -8.468], [-3.94, 10.032, -8.444], [0.04, 4.057, -7.118], [-0.046, 8.033, -7.101], [-3.946, 7.999, -7.078], [3.954, 4.01, -7.036], [-1.992, 8.018, -5.629], [-6.01, 8.026, -5.689], [1.982, 4.02, -5.628], [-2.006, 4.028, -5.71], [-2.007, 6.022, -4.256], [-2.007, 10.037, -4.256], [2.007, 2.007, -4.256], [2.007, 6.022, -4.256], [0.0, 6.022, -2.844], [-4.015, 6.022, -2.844], [-4.015, 10.037, -2.844], [0.0, 2.007, -2.844], [0.0, 8.029, -1.422], [-4.015, 8.029, -1.422], [0.0, 0.0, -1.422], [0.0, 4.015, -1.422], [-2.007, 8.029, 0.0], [-6.022, 8.029, 0.0], [2.007, 4.015, 0.0], [-2.007, 4.015, 0.0], [-2.007, 6.022, 1.411], [-2.007, 10.037, 1.411], [2.007, 2.007, 1.411], [2.007, 6.022, 1.411], [0.0, 6.022, 2.822], [-4.015, 6.022, 2.822], [-4.015, 10.037, 2.822], [0.0, 2.007, 2.822], [0.0, 8.029, 4.245], [-4.015, 8.029, 4.245], [0.0, 0.0, 4.245], [0.0, 4.015, 4.245], [-2.018, 8.033, 5.674], [-6.018, 7.991, 5.653], [2.007, 4.024, 5.694], [-2.008, 4.051, 5.649], [-6.018, 9.983, 7.049], [-1.98, 6.039, 7.087], [-1.981, 2.08, 7.061], [-2.085, 10.009, 7.11], [0.032, 6.083, 8.512], [-4.052, 6.162, 8.51], [0.044, 1.916, 8.507], [-4.086, 10.102, 8.633], [1.872, 4.106, 9.722], [-0.57, 8.232, 10.002], [-6.209, 7.857, 10.067], [-3.223, 8.189, 10.075], [-1.836, 5.592, 10.645], [0.067, 2.075, 11.025], [1.612, 6.513, 11.582], [-6.009, 6.602, 12.75], [-3.962, 8.596, 13.042], [-0.055, 8.311, 13.096], [-0.047, 4.295, 13.168], [-2.128, 6.338, 13.488], [0.109, 0.534, 13.695], [2.127, 2.545, 13.989], [-2.11, 2.347, 14.166], [-5.359, 6.415, 15.638], [-2.407, 3.846, 16.492], [-4.802, 9.628, 16.617], [1.475, 4.34, 16.321], [-1.97, 7.2, 16.358], [-7.485, 8.219, 16.512], [-6.461, 7.564, 19.125], [-0.436, 2.038, 18.572], [-4.037, 5.245, 18.816], [2.211, 3.226, 20.218], [-0.076, 5.578, 18.987], [-3.514, 8.638, 19.71], [0.507, 0.948, 22.187], [-2.074, 3.416, 21.292], [-4.956, 6.08, 21.852]]}}, {"contact_face": "(10-10)", "contact_strains_percent": [-1.7, -4.3], "area_angstrom2": 96.7, "formula": "Al25As56Ga24Tb38", "electron_barrier_eV": 0.33, "hole_barrier_eV": 1.41, "interface_energy_J_per_m2": -2.79, "rough_electron_barriers_at_the_semiconductors_upper_and_lower_faces_from_the_field_in_its_middle_eV": [0.17, 0.48], "depth_of_the_deepest_atom_whose_bonding_differs_from_the_bulks_angstrom": 4.2, "k_mesh": [4, 4, 1], "largest_force_eV_per_angstrom": 0.084, "relaxation_settled": true, "thickest_mixed_layer_angstrom": 6.3, "contact_atoms": 38, "contact_atoms_over_3.6_angstrom_from_the_semiconductors": 0, "structure_from_the_learned_potential": {"lattice_angstrom": [[4.015, 8.029, 0.0], [-8.029, 8.029, 0.0], [4.751, -0.267, 35.855]], "species": ["Tb", "Tb", "Tb", "As", "As", "Tb", "Tb", "Tb", "Tb", "Tb", "As", "As", "Tb", "Tb", "As", "As", "As", "As", "Tb", "Tb", "Tb", "Tb", "Al", "Al", "Al", "Al", "Al", "Al", "As", "As", "As", "As", "As", "As", "Ga", "Ga", "Ga", "Ga", "Ga", "Ga", "As", "As", "As", "As", "As", "As", "Al", "Al", "Al", "Al", "Al", "Al", "As", "As", "As", "As", "As", "As", "Ga", "Ga", "Ga", "Ga", "Ga", "Ga", "As", "As", "As", "As", "As", "As", "Al", "Al", "Al", "Al", "Al", "Al", "As", "As", "As", "As", "As", "As", "Ga", "Ga", "Ga", "Ga", "Ga", "Ga", "As", "As", "As", "As", "As", "As", "Al", "Al", "Al", "Al", "Al", "Al", "As", "As", "As", "As", "As", "As", "Ga", "Tb", "Tb", "Tb", "Ga", "Ga", "As", "Tb", "Tb", "Tb", "As", "As", "Tb", "As", "Ga", "Tb", "Tb", "Tb", "Ga", "Ga", "Al", "As", "Tb", "Tb", "Tb", "Tb", "As", "Tb", "Tb", "Tb", "Tb", "Tb", "Tb", "Tb", "Tb", "Tb", "Tb"], "cartesian_positions_angstrom": [[-0.429, 2.459, -15.121], [-2.159, 13.402, -15.549], [2.715, 4.083, -15.646], [-0.03, 5.402, -15.257], [-2.758, 10.593, -15.999], [-1.404, 8.076, -16.568], [1.839, 7.505, -14.537], [-4.914, 8.713, -15.034], [-0.204, 10.563, -14.526], [-2.834, 5.767, -14.414], [2.054, 10.34, -12.58], [-5.42, 6.596, -13.096], [0.255, 4.641, -12.323], [-3.718, 12.565, -12.435], [2.298, 6.646, -11.876], [-5.915, 10.632, -13.19], [-1.889, 6.528, -11.856], [-1.957, 10.251, -12.243], [-0.019, 12.474, -11.482], [4.488, 8.556, -11.906], [0.088, 8.478, -11.218], [-4.027, 8.431, -11.27], [-1.813, 2.77, -10.004], [-2.233, 14.116, -10.023], [2.112, 5.328, -9.778], [-2.123, 11.01, -9.899], [-1.85, 5.446, -9.667], [-6.078, 10.64, -10.156], [0.014, 10.103, -8.75], [-4.05, 6.037, -8.655], [-4.033, 14.029, -8.378], [0.038, 1.955, -8.621], [0.125, 6.056, -8.46], [-4.062, 10.086, -8.672], [0.004, 12.076, -7.13], [-4.01, 12.024, -7.026], [0.017, 3.963, -7.1], [-0.002, 8.111, -7.089], [-4.015, 8.074, -7.164], [-4.058, 16.086, -7.064], [-1.974, 12.021, -5.677], [-6.015, 8.04, -5.714], [1.999, 3.996, -5.657], [1.986, 8.06, -5.661], [-2.008, 4.014, -5.705], [-2.026, 8.046, -5.718], [-2.007, 10.037, -4.256], [-6.022, 6.022, -4.256], [-6.022, 10.037, -4.256], [2.007, 6.022, -4.256], [2.007, 10.037, -4.256], [-2.007, 6.022, -4.256], [0.0, 10.037, -2.844], [-4.015, 6.022, -2.844], [-4.015, 10.037, -2.844], [-4.015, 14.051, -2.844], [0.0, 2.007, -2.844], [0.0, 6.022, -2.844], [0.0, 12.044, -1.422], [-4.015, 8.029, -1.422], [-4.015, 12.044, -1.422], [0.0, 0.0, -1.422], [0.0, 4.015, -1.422], [0.0, 8.029, -1.422], [-2.007, 12.044, 0.0], [-6.022, 8.029, 0.0], [2.007, 4.015, 0.0], [2.007, 8.029, 0.0], [-2.007, 4.015, 0.0], [-2.007, 8.029, 0.0], [-2.007, 10.037, 1.411], [-6.022, 6.022, 1.411], [-6.022, 10.037, 1.411], [2.007, 6.022, 1.411], [2.007, 10.037, 1.411], [-2.007, 6.022, 1.411], [0.0, 10.037, 2.822], [-4.015, 6.022, 2.822], [-4.015, 10.037, 2.822], [-4.015, 14.051, 2.822], [0.0, 2.007, 2.822], [0.0, 6.022, 2.822], [0.0, 12.044, 4.245], [-4.015, 8.029, 4.245], [-4.015, 12.044, 4.245], [0.0, 0.0, 4.245], [0.0, 4.015, 4.245], [0.0, 8.029, 4.245], [-2.009, 11.992, 5.746], [-6.026, 8.014, 5.621], [2.005, 3.954, 5.739], [2.012, 8.151, 5.711], [-2.002, 4.034, 5.666], [-2.005, 7.974, 5.659], [1.935, 6.094, 6.975], [-6.036, 6.087, 7.036], [-1.978, 9.887, 7.114], [-6.008, 9.874, 7.129], [-2.035, 2.173, 7.245], [-1.911, 6.003, 7.12], [-3.984, 5.96, 8.478], [-3.983, 10.021, 8.672], [-0.127, 9.931, 8.782], [0.035, 6.064, 8.641], [-4.065, 14.077, 8.625], [0.083, 1.843, 8.758], [-2.29, 3.978, 9.187], [-6.102, 12.051, 9.18], [-1.993, 12.102, 9.298], [1.892, 8.022, 9.59], [-4.375, 7.832, 9.926], [-6.839, 7.936, 10.226], [-2.164, 3.66, 11.643], [-0.402, 9.833, 11.943], [-0.393, 5.977, 11.901], [-0.042, 1.92, 11.808], [-2.815, 7.781, 12.0], [-6.308, 12.093, 11.899], [-4.299, 13.962, 11.78], [-2.074, 12.242, 12.055], [1.823, 7.926, 12.603], [-4.123, 10.336, 11.711], [-5.817, 7.785, 13.104], [-3.716, 5.222, 13.256], [0.473, 7.86, 14.726], [-1.119, 5.566, 14.898], [-0.61, 10.511, 14.974], [-7.153, 9.748, 14.716], [-2.554, 8.193, 14.923], [1.673, 4.447, 14.715], [2.22, 10.643, 14.413], [-2.819, 12.423, 14.83], [-4.978, 6.636, 15.552], [0.202, 6.288, 17.493], [-2.324, 10.583, 17.531], [3.43, 7.432, 15.627], [-3.21, 4.627, 16.805], [-5.418, 9.199, 16.91], [-5.138, 12.47, 18.237], [0.736, 9.348, 17.445], [-2.12, 14.012, 18.059], [-0.209, 2.846, 17.534], [-2.864, 7.566, 18.542]]}, "structure_relaxed_in_r2scan": {"lattice_angstrom": [[4.015, 8.029, 0.0], [-8.029, 8.029, 0.0], [4.735, -0.178, 35.755]], "species": ["Tb", "Tb", "Tb", "As", "As", "Tb", "Tb", "Tb", "Tb", "Tb", "As", "As", "Tb", "Tb", "As", "As", "As", "As", "Tb", "Tb", "Tb", "Tb", "Al", "Al", "Al", "Al", "Al", "Al", "As", "As", "As", "As", "As", "As", "Ga", "Ga", "Ga", "Ga", "Ga", "Ga", "As", "As", "As", "As", "As", "As", "Al", "Al", "Al", "Al", "Al", "Al", "As", "As", "As", "As", "As", "As", "Ga", "Ga", "Ga", "Ga", "Ga", "Ga", "As", "As", "As", "As", "As", "As", "Al", "Al", "Al", "Al", "Al", "Al", "As", "As", "As", "As", "As", "As", "Ga", "Ga", "Ga", "Ga", "Ga", "Ga", "As", "As", "As", "As", "As", "As", "Al", "Al", "Al", "Al", "Al", "Al", "As", "As", "As", "As", "As", "As", "Ga", "Tb", "Tb", "Tb", "Ga", "Ga", "As", "Tb", "Tb", "Tb", "As", "As", "Tb", "As", "Ga", "Tb", "Tb", "Tb", "Ga", "Ga", "Al", "As", "Tb", "Tb", "Tb", "Tb", "As", "Tb", "Tb", "Tb", "Tb", "Tb", "Tb", "Tb", "Tb", "Tb", "Tb"], "cartesian_positions_angstrom": [[-0.385, 2.502, -15.138], [-2.3, 13.459, -15.413], [2.714, 4.094, -15.696], [-0.058, 5.49, -15.154], [-2.769, 10.584, -15.994], [-1.311, 8.052, -16.536], [2.016, 7.451, -14.629], [-5.057, 8.761, -15.125], [-0.139, 10.633, -14.646], [-2.913, 5.87, -14.484], [2.073, 10.359, -12.549], [-5.451, 6.717, -13.058], [0.19, 4.666, -12.342], [-3.862, 12.58, -12.395], [2.243, 6.667, -11.871], [-6.01, 10.666, -13.275], [-1.9, 6.583, -11.852], [-1.972, 10.323, -12.276], [-0.054, 12.549, -11.662], [4.512, 8.536, -11.945], [0.09, 8.572, -11.291], [-3.977, 8.493, -11.297], [-1.829, 2.81, -10.01], [-2.211, 13.872, -9.931], [2.083, 5.326, -9.776], [-2.041, 11.024, -9.886], [-1.903, 5.48, -9.682], [-6.075, 10.601, -10.111], [0.031, 10.06, -8.729], [-4.066, 6.032, -8.598], [-4.066, 14.036, -8.373], [0.033, 2.014, -8.588], [0.1, 6.023, -8.451], [-4.02, 10.11, -8.655], [0.019, 12.05, -7.132], [-4.006, 12.026, -7.026], [0.016, 3.976, -7.062], [0.015, 8.102, -7.1], [-3.996, 8.082, -7.158], [-4.053, 16.109, -7.076], [-1.972, 12.021, -5.669], [-6.012, 8.042, -5.702], [2.006, 3.992, -5.634], [1.995, 8.045, -5.646], [-2.007, 4.01, -5.669], [-2.011, 8.037, -5.691], [-2.007, 10.037, -4.256], [-6.022, 6.022, -4.256], [-6.022, 10.037, -4.256], [2.007, 6.022, -4.256], [2.007, 10.037, -4.256], [-2.007, 6.022, -4.256], [0.0, 10.037, -2.844], [-4.015, 6.022, -2.844], [-4.015, 10.037, -2.844], [-4.015, 14.051, -2.844], [0.0, 2.007, -2.844], [0.0, 6.022, -2.844], [0.0, 12.044, -1.422], [-4.015, 8.029, -1.422], [-4.015, 12.044, -1.422], [0.0, 0.0, -1.422], [0.0, 4.015, -1.422], [0.0, 8.029, -1.422], [-2.007, 12.044, 0.0], [-6.022, 8.029, 0.0], [2.007, 4.015, 0.0], [2.007, 8.029, 0.0], [-2.007, 4.015, 0.0], [-2.007, 8.029, 0.0], [-2.007, 10.037, 1.411], [-6.022, 6.022, 1.411], [-6.022, 10.037, 1.411], [2.007, 6.022, 1.411], [2.007, 10.037, 1.411], [-2.007, 6.022, 1.411], [0.0, 10.037, 2.822], [-4.015, 6.022, 2.822], [-4.015, 10.037, 2.822], [-4.015, 14.051, 2.822], [0.0, 2.007, 2.822], [0.0, 6.022, 2.822], [0.0, 12.044, 4.245], [-4.015, 8.029, 4.245], [-4.015, 12.044, 4.245], [0.0, 0.0, 4.245], [0.0, 4.015, 4.245], [0.0, 8.029, 4.245], [-2.009, 12.008, 5.726], [-6.024, 8.031, 5.605], [1.999, 3.943, 5.72], [2.01, 8.158, 5.722], [-1.996, 4.029, 5.632], [-2.0, 7.967, 5.637], [1.928, 6.069, 6.953], [-6.073, 6.104, 7.019], [-1.973, 9.889, 7.082], [-6.011, 9.869, 7.144], [-2.005, 2.208, 7.259], [-1.878, 5.993, 7.1], [-3.974, 5.96, 8.392], [-3.96, 10.02, 8.589], [-0.13, 9.901, 8.755], [0.036, 6.064, 8.632], [-4.072, 14.078, 8.596], [0.116, 1.863, 8.758], [-2.391, 3.957, 9.135], [-6.064, 12.087, 9.216], [-2.014, 12.11, 9.245], [1.955, 8.002, 9.507], [-4.302, 7.821, 9.868], [-6.722, 8.02, 10.264], [-2.16, 3.759, 11.552], [-0.376, 9.844, 11.83], [-0.308, 5.987, 11.917], [-0.034, 1.995, 11.799], [-2.746, 7.776, 11.912], [-6.218, 12.097, 11.96], [-4.24, 13.998, 11.759], [-2.081, 12.195, 11.994], [1.872, 7.989, 12.56], [-4.085, 10.28, 11.636], [-5.856, 7.952, 13.157], [-3.774, 5.304, 13.113], [0.428, 7.837, 14.644], [-1.15, 5.56, 14.975], [-0.641, 10.462, 14.908], [-7.252, 9.782, 14.813], [-2.595, 8.216, 14.814], [1.742, 4.391, 14.78], [2.174, 10.727, 14.296], [-2.782, 12.424, 14.73], [-4.983, 6.684, 15.544], [0.288, 6.315, 17.562], [-2.318, 10.495, 17.449], [3.358, 7.475, 15.545], [-3.353, 4.578, 16.732], [-5.545, 9.155, 17.107], [-5.256, 12.336, 18.282], [0.757, 9.338, 17.358], [-2.308, 13.86, 17.943], [-0.321, 2.976, 17.37], [-2.912, 7.495, 18.316]]}}], "notes_on_the_results": {"notes": ["in cells 1 and 2 the two interfaces together are rich in the semiconductor's anions, as the search could choose among a face's endings and add atoms; a real contact with fewer to draw on could have another barrier", "in cell 2 none of the contact's atoms is clear of the semiconductor's, so the Fermi level is the reacted layer's, which needn't be a metal", "in cell 1 part of the thin contact has sheared or left its crystal's sites, and the interface energy includes what that gained", "at electron barriers under 0.18 eV the Fermi level is inside r²SCAN's own conduction band, whose electrons may hold the barrier up", "in all of its cells the two crystals have mixed, so the interface isn't abrupt: the barrier there is that of the mixed layer found, and not of the contact's own crystal and face, and the interface energy includes the heat of that reaction, as far as this thin cell and short search let it go", "the search could add or remove atoms at the chemical potentials given, as if from a reservoir, and the interface energy includes what that gained; had the two crystals been their only source, with pure elements left over or the alloy's proportions shifted, the same cells would give −2.51 J/m², or less if those elements reacted in turn", "in cell 2 the thin contact has sheared, changed its structure or lost its order, as most atoms in its middle have left its crystal's sites, and the interface energy includes what that gained", "along (001) this ordered alloy is a stack of pure planes, and the search tried only three of each face's four endings, so which parent compound's layer meets the contact, and a surplus of up to a plane, may come from that limit or from only a slight preference"]}, "run_times": ["structure search with the learned potential PET-MAD, 2 runs (100 to 143 atoms): 399 to 583 s each on 16 vCPUs (AMD EPYC).", "r²SCAN relaxation in our DFT code, 2 runs (100 to 143 atoms): 255 to 406 s each on 16 vCPUs (Intel Xeon).", "r²SCAN single point in our DFT code (100 atoms): 808 s on 16 vCPUs (Intel Xeon).", "r²SCAN single point in our DFT code (143 atoms): 207 s on 60 vCPUs (AMD EPYC)."]}